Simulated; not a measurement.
{"material": "Fm-3m ScSe(100) on P4/mmm MnIr(112)", "family": "joints between two conductors", "design": {"substrate": "MnIr", "film": "ScSe", "fit": 1}, "method": "One abrupt interface between two stoichiometric slabs in vacuum, at 0 K, with the film strained to the substrate. Indices are on the axes of each space group's standard setting. Each crystal was relaxed beforehand in r²SCAN+rVV10 in VASP. The learned potential PET-MAD ranked its faces and endings, and with D3 chose the arrangement, and but for magnetic metals and some other magnets set the film's thinning and inner displacements and each slab's far face, which DFT holds as they are. r²SCAN+rVV10 in our DFT code (PAW, 480 eV, dipole correction) relaxed up to 6 Å on each side of the interface, and the same atoms of each slab alone, for up to three pairs of endings. The values are those of the pair with the highest work of separation less the cost of its two cuts, which is the potential's less what the bare slabs gain in DFT.", "check_against_measurements": {"summary": "The works were compared with published values for 30 pairs. The 6 pairs of solid elements, whose values rest on estimated surface energies, were 0.27 J/m² off (root mean square), but the 24 of a metal on a carbide, nitride or boride, mostly measured as liquid drops and then raised by 28% (the median by which the solid metals' calculated surface energies exceed their liquids' measured surface tensions), were 1.3 J/m² too high on average, and their differences hardly beat predicting none (1.15 against 1.26 J/m²). The work functions of 41 faces, nearly all of elements, were 0.31 eV off, and 0.11 eV too low on average. Works between other compounds, and the distance, are unchecked. About a fifth of the library was added after this comparison: most of its magnets, ordered alloys and semimetals, every crystal of over 24 atoms, and those with Pr, Nd or a noble gas.", "properties": {"work of separation": {"bar": "missed, with an error in a change of 1.18 J/m², against a bar of 0.45 and 1.44 for predicting no change", "least_change_taken_as_resolved": "1.45 J/m²"}, "contact potential": {"bar": "missed, with an error in a change of 0.41 eV, against a bar of 0.30 and 0.82 for predicting no change", "least_change_taken_as_resolved": "0.45 eV"}}}, "warnings": ["r²SCAN often makes a magnetic metal's moments too large, as it may MnIr's.", "Nothing tests how far the two crystals would react in time, or whether this interface could be grown. Other faces, endings or oxygen contents can give very different values."], "substrate": {"formula": "MnIr", "space_group": "P4/mmm", "lattice_lengths_A": [2.728, 2.728, 3.598], "face": "(112)", "cells_in_the_ending": 1, "outer_planes_before_relaxing": "MnIr, MnIr at 1.3 Å, MnIr at 2.6 Å", "on_the_relaxed_bare_face": "each element's outermost atom lies at a depth of 0.0 Å for Mn and 0.2 Å for Ir", "bare_work_function_eV": 4.33}, "film": {"formula": "ScSe", "space_group": "Fm-3m", "lattice_lengths_A": [5.454, 5.454, 5.454], "face": "(100)", "cells_in_the_ending": 1, "outer_planes_before_relaxing": "ScSe, ScSe at 2.7 Å", "on_the_relaxed_bare_face": "each element's outermost atom lies at a depth of 0.0 Å for Se and 0.4 Å for Sc", "note": "The lattice lengths are the unstrained crystal's, and the bare levels the strained film's.", "bare_work_function_eV": 2.97}, "fit": "4 cells of ScSe(100) on 3 of MnIr(112), with [011] along [1-10], in 61.1 Å² and 94 atoms; the film is strained by +2.6% and +0.1% in the plane and −0.1% along its normal", "values": {"work_of_separation_J_per_m2": 2.65, "shortest_distance_across_A": 2.48, "contact_potential_eV": -1.36}, "standard_errors": {}, "definitions": {"work_of_separation_J_per_m2": "The energy to part the interface into two relaxed slabs, with the film still strained.", "shortest_distance_across_A": "The shortest distance between an atom of the substrate and one of the film.", "contact_potential_eV": "The film's work function less the substrate's, on the bare faces that join."}, "search": ["the learned potential PET-MAD, with D3's dispersion, relaxed 32 placings, and has a work of separation of 2.96 J/m² for this one", "MnIr ends, before relaxing and in one cell of its face, in MnIr, MnIr at 1.3 Å, MnIr at 2.6 Å", "ScSe ends, before relaxing and in one cell of its face, in ScSe, ScSe at 2.7 Å", "MnIr's (112) is (101) on the fcc-like axes that are often used for it", "the potential has no spin, and was given V in place of Mn", "in the search, magnetic MnIr kept its bulk's structure throughout"], "other_endings": [], "bonding": "shortest distance across 2.48 Å (Se–Ir, the film's atom first); contacts within 1.17 times their covalent radii and 0.7 Å of both atoms' shortest: Se–Ir 4.9 per nm² at 2.48–2.67 Å, Se–Mn 4.9 per nm² at 2.51–2.69 Å, Sc–Ir 16.4 per nm² at 2.64–3.15 Å, Sc–Mn 9.8 per nm² at 2.83–3.12 Å", "magnetism": ["bulk MnIr is antiferromagnetic, with 3.4 µB on Mn, which came lowest from 6 collinear starts in VASP's r²SCAN before it was relaxed, by 252 meV for each magnetic atom; longer and non-collinear orders weren't tried, and the real crystal's may differ", "in our DFT code's spheres, which differ from VASP's, its magnetic atoms nearest the interface have 3.5 to 3.6 µB on Mn, against 4.0 µB on Mn at the bare face; inside the slab they have 3.3 µB on Mn", "MnIr's cells are counted as magnetic ones, and its slab's moments needn't cancel", "with spins started as in the bulk, the joined cell has 11.3 µB, and its parts 11.3"], "moments_of_the_structures_atoms_bohr_magnetons": [3.98, 0.0, -3.57, 0.03, 3.39, -0.01, -3.38, -0.03, 3.29, -0.02, -3.46, -0.02, 3.39, -0.0, -3.57, 0.12, 3.6, -0.03, 3.98, -0.01, -3.57, 0.03, 3.39, 0.0, -3.4, -0.02, 3.31, -0.03, -3.46, -0.04, 3.42, -0.01, -3.51, 0.08, 3.48, -0.07, 3.98, -0.0, -3.57, 0.04, 3.39, 0.0, -3.4, -0.02, 3.34, -0.02, -3.39, -0.0, 3.35, -0.02, -3.4, 0.11, 3.53, -0.01, 0.01, -0.0, 0.01, 0.0, -0.0, 0.0, 0.02, 0.0, -0.02, -0.01, -0.01, 0.0, -0.01, -0.0, -0.0, -0.0, -0.01, 0.0, -0.08, 0.0, -0.01, 0.0, 0.0, -0.0, -0.01, -0.0, -0.02, 0.0, -0.01, -0.01, -0.0, -0.0, -0.0, -0.0, -0.01, -0.0, -0.0, -0.0, 0.07, 0.0], "structure": {"cell_A": [[3.858, 0.0, 0.0], [0.0, 15.828, 0.0], [0.0, 0.0, 38.4]], "symbols": "Mn Ir Mn Ir Mn Ir Mn Ir Mn Ir Mn Ir Mn Ir Mn Ir Mn Ir Mn Ir Mn Ir Mn Ir Mn Ir Mn Ir Mn Ir Mn Ir Mn Ir Mn Ir Mn Ir Mn Ir Mn Ir Mn Ir Mn Ir Mn Ir Mn Ir Mn Ir Mn Ir Sc Se Sc Se Sc Se Sc Se Sc Se Sc Se Sc Se Sc Se Sc Se Sc Se Sc Se Sc Se Sc Se Sc Se Sc Se Sc Se Sc Se Sc Se Sc Se Sc Se", "substrate_atoms": 54, "positions_from_the_learned_potential_A": [[0.0, 4.54, 7.31], [0.0, 1.9, 7.31], [1.93, 0.68, 8.63], [1.93, 3.31, 8.63], [0.0, 2.09, 9.95], [0.0, 4.72, 9.95], [1.93, 3.5, 11.26], [1.93, 0.86, 11.26], [0.0, 4.91, 12.58], [0.0, 2.27, 12.58], [1.93, 1.04, 13.89], [1.93, 3.68, 13.89], [0.0, 2.45, 15.21], [0.0, 5.09, 15.21], [1.93, 3.86, 16.52], [1.93, 1.23, 16.52], [0.0, 0.0, 17.84], [0.0, 2.64, 17.84], [0.0, 9.82, 7.31], [0.0, 7.18, 7.31], [1.93, 5.95, 8.63], [1.93, 8.59, 8.63], [0.0, 7.36, 9.95], [0.0, 10.0, 9.95], [1.93, 8.77, 11.26], [1.93, 6.14, 11.26], [0.0, 10.18, 12.58], [0.0, 7.55, 12.58], [1.93, 6.32, 13.89], [1.93, 8.96, 13.89], [0.0, 7.73, 15.21], [0.0, 10.37, 15.21], [1.93, 9.14, 16.52], [1.93, 6.5, 16.52], [0.0, 5.28, 17.84], [0.0, 7.91, 17.84], [0.0, 15.09, 7.31], [0.0, 12.45, 7.31], [1.93, 11.23, 8.63], [1.93, 13.86, 8.63], [0.0, 12.64, 9.95], [0.0, 15.28, 9.95], [1.93, 14.05, 11.26], [1.93, 11.41, 11.26], [0.0, 15.46, 12.58], [0.0, 12.82, 12.58], [1.93, 11.59, 13.89], [1.93, 14.23, 13.89], [0.0, 13.01, 15.21], [0.0, 15.64, 15.21], [1.93, 14.42, 16.52], [1.93, 11.78, 16.52], [0.0, 10.55, 17.84], [0.0, 13.19, 17.84], [1.93, 5.91, 30.75], [0.0, 3.93, 31.09], [0.0, 3.93, 28.31], [1.93, 5.91, 28.19], [1.93, 5.92, 25.54], [0.0, 3.94, 25.54], [0.0, 3.94, 22.86], [1.93, 5.9, 22.79], [1.93, 6.2, 19.64], [0.0, 4.05, 20.04], [1.93, 1.96, 30.75], [0.0, 15.8, 31.09], [0.0, 15.8, 28.31], [1.93, 1.96, 28.19], [1.93, 1.97, 25.54], [0.0, 15.82, 25.54], [0.0, 15.81, 22.92], [1.93, 1.98, 22.77], [1.93, 1.86, 19.52], [3.86, 15.8, 20.31], [1.93, 13.83, 30.75], [0.0, 11.85, 31.09], [0.0, 11.85, 28.31], [1.93, 13.83, 28.19], [1.93, 13.84, 25.54], [0.0, 11.86, 25.54], [0.0, 11.84, 22.85], [1.93, 13.81, 22.77], [1.93, 13.88, 19.61], [3.85, 11.74, 20.07], [1.93, 9.87, 30.75], [0.0, 7.89, 31.09], [0.0, 7.89, 28.31], [1.93, 9.87, 28.19], [1.93, 9.88, 25.54], [0.0, 7.9, 25.54], [0.01, 7.9, 22.96], [1.93, 9.89, 22.8], [1.93, 9.62, 19.73], [3.85, 7.89, 20.37]], "relaxed_positions_A": [[0.0, 4.54, 7.31], [0.0, 1.9, 7.31], [1.93, 0.68, 8.63], [1.93, 3.31, 8.63], [0.0, 2.09, 9.95], [0.0, 4.72, 9.95], [1.93, 3.5, 11.26], [1.93, 0.86, 11.26], [0.0, 4.91, 12.58], [0.0, 2.27, 12.58], [1.93, 1.04, 13.92], [1.93, 3.68, 13.87], [-0.0, 2.43, 15.22], [-0.0, 5.09, 15.17], [1.93, 3.86, 16.48], [1.93, 1.21, 16.62], [-0.0, -0.03, 17.83], [-0.0, 2.69, 17.83], [0.0, 9.82, 7.31], [0.0, 7.18, 7.31], [1.93, 5.95, 8.63], [1.93, 8.59, 8.63], [0.0, 7.36, 9.95], [0.0, 10.0, 9.95], [1.93, 8.77, 11.26], [1.93, 6.14, 11.26], [0.0, 10.18, 12.58], [0.0, 7.55, 12.58], [1.93, 6.32, 13.9], [1.93, 8.95, 13.89], [0.0, 7.72, 15.27], [-0.0, 10.35, 15.17], [1.93, 9.12, 16.57], [1.93, 6.48, 16.63], [0.0, 5.23, 17.67], [-0.0, 7.9, 17.95], [0.0, 15.09, 7.31], [0.0, 12.45, 7.31], [1.93, 11.23, 8.63], [1.93, 13.86, 8.63], [0.0, 12.64, 9.95], [0.0, 15.28, 9.95], [1.93, 14.05, 11.26], [1.93, 11.41, 11.26], [0.0, 15.46, 12.58], [0.0, 12.82, 12.58], [1.93, 11.59, 13.9], [1.93, 14.24, 13.89], [-0.0, 13.01, 15.21], [-0.0, 15.64, 15.24], [1.93, 14.39, 16.55], [1.93, 11.75, 16.53], [-0.0, 10.56, 17.69], [-0.0, 13.16, 17.8], [1.93, 5.95, 30.8], [-0.0, 3.97, 31.13], [-0.0, 3.97, 28.36], [1.93, 5.95, 28.24], [1.93, 5.96, 25.59], [-0.0, 3.98, 25.59], [-0.0, 3.98, 22.85], [1.93, 5.95, 22.85], [1.93, 6.31, 19.44], [-0.0, 4.12, 20.04], [1.93, 1.99, 30.8], [-0.0, 15.84, 31.13], [-0.0, 15.84, 28.36], [1.93, 1.99, 28.24], [1.93, 2.0, 25.59], [-0.0, 15.85, 25.59], [-0.0, 15.86, 22.95], [1.93, 2.02, 22.8], [1.93, 1.94, 19.47], [3.86, 15.84, 20.33], [1.93, 13.86, 30.8], [-0.0, 11.88, 31.13], [-0.0, 11.88, 28.36], [1.93, 13.86, 28.24], [1.93, 13.87, 25.59], [-0.0, 11.89, 25.59], [-0.0, 11.9, 22.88], [1.93, 13.86, 22.8], [1.93, 13.87, 19.54], [3.86, 11.78, 20.09], [1.93, 9.9, 30.8], [-0.0, 7.92, 31.13], [-0.0, 7.92, 28.36], [1.93, 9.9, 28.24], [1.93, 9.91, 25.59], [-0.0, 7.93, 25.59], [-0.0, 7.93, 23.01], [1.93, 9.93, 22.83], [1.93, 9.73, 19.64], [3.86, 7.98, 20.42]], "largest_force_eV_per_A": 0.037}, "run_times": ["structure search with the learned potential PET-MAD and D3 (94 atoms): 159 s on 16 vCPUs (AMD EPYC).", "r²SCAN+rVV10 relaxation of a slab in our DFT code, 3 runs (40 to 94 atoms): 143 to 2,037 s each on 16 vCPUs (AMD EPYC, Intel Xeon).", "r²SCAN+rVV10 single point of a slab in our DFT code (94 atoms): 263 s on 60 vCPUs (Intel Xeon).", "r²SCAN+rVV10 single point of a slab in our DFT code, 2 runs (40 to 54 atoms): 43 to 44 s each on 16 vCPUs (AMD EPYC, Intel Xeon)."]}